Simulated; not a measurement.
{"formula": "AgInW2O8", "space_group": "P2/c", "property": "shifts of the vibrations at Γ with pressure", "method": {"name": "harmonic modes at Γ, from force constants by perturbation theory in r²SCAN, in cells with 2% less and more volume, with the shape and atoms relaxed", "program": "The DFT code, with our own scripts for the modes and their slopes", "known_error": "In our tests on 14 insulators without moments, half of 62 measured slopes, all under 10 cm⁻¹ per GPa, were met within 0.4, and nine in ten within 1.1."}, "notes": ["A Grüneisen parameter is −d ln ν/d ln V, and a slope is that times the frequency over the bulk modulus, both at zero pressure and 0 K.", "In our tests, two codes' Grüneisen parameters differed by up to 0.15 for lines above 170 cm⁻¹, and mostly by up to 0.4 for those from 90 to 150, and none under 90 was compared. For a line near 90 cm⁻¹ that pressure softens fast, they were −5.9 and −4.4.", "Polar modes are taken at their transverse frequencies.", "The cell's angles change too, so the axes' changes needn't add up to the volume's.", "The values leave out spin–orbit coupling.", "The remaining notes are on the crystal's structure and ground state.", "r²SCAN puts Cu's and Ag's filled d levels too high, so such a compound's gap is typically 0.8 to 1.5 eV too narrow, and can close."], "values": {"highest_mode_slope_cm-1_per_GPa": 1.3, "highest_mode_gruneisen_parameter": 0.16, "least_gruneisen_parameter_of_modes_from_50_cm-1": -0.1, "modes": [{"frequency_cm-1": 58, "symmetry": "Bg", "allowed_in": "Raman", "gruneisen_parameter": 4.2, "slope_cm-1_per_GPa": 2.2, "kinetic_energy_and_motion": "W 70%, O 24%"}, {"frequency_cm-1": 63, "symmetry": "Ag", "allowed_in": "Raman", "gruneisen_parameter": 1.4, "slope_cm-1_per_GPa": 0.8, "kinetic_energy_and_motion": "W 53%, Ag 29%"}, {"frequency_cm-1": 65, "symmetry": "Au", "allowed_in": "infrared", "gruneisen_parameter": 4.6, "slope_cm-1_per_GPa": 2.7, "kinetic_energy_and_motion": "Ag 68%, W 16%"}, {"frequency_cm-1": 72, "symmetry": "Bg", "allowed_in": "Raman", "gruneisen_parameter": 2.0, "slope_cm-1_per_GPa": 1.3, "kinetic_energy_and_motion": "Ag 69%, W 19%"}, {"frequency_cm-1": 76, "symmetry": "Bu", "allowed_in": "infrared", "gruneisen_parameter": 3.5, "slope_cm-1_per_GPa": 2.4, "kinetic_energy_and_motion": "Ag 82%"}, {"frequency_cm-1": 77, "symmetry": "Ag", "allowed_in": "Raman", "gruneisen_parameter": 3.3, "slope_cm-1_per_GPa": 2.3, "kinetic_energy_and_motion": "Ag 64%, W 24%"}, {"frequency_cm-1": 97, "symmetry": "Bg", "allowed_in": "Raman", "gruneisen_parameter": 4.8, "slope_cm-1_per_GPa": 4.2, "kinetic_energy_and_motion": "Ag 78%"}, {"frequency_cm-1": 102, "symmetry": "Au", "allowed_in": "infrared", "gruneisen_parameter": 2.8, "slope_cm-1_per_GPa": 2.6, "kinetic_energy_and_motion": "W 70%, Ag 16%"}, {"frequency_cm-1": 105, "symmetry": "Bg", "allowed_in": "Raman", "gruneisen_parameter": 2.3, "slope_cm-1_per_GPa": 2.2, "kinetic_energy_and_motion": "Ag 44%, W 40%"}, {"frequency_cm-1": 118, "symmetry": "Bu", "allowed_in": "infrared", "gruneisen_parameter": 2.8, "slope_cm-1_per_GPa": 3.0, "kinetic_energy_and_motion": "Ag 58%, O 20%"}, {"frequency_cm-1": 120, "symmetry": "Ag", "allowed_in": "Raman", "gruneisen_parameter": 1.7, "slope_cm-1_per_GPa": 1.9, "kinetic_energy_and_motion": "W 68%, O 22%"}, {"frequency_cm-1": 131, "symmetry": "Bu", "allowed_in": "infrared", "gruneisen_parameter": 1.5, "slope_cm-1_per_GPa": 1.8, "kinetic_energy_and_motion": "W 32%, In 28%, Ag 23%"}, {"frequency_cm-1": 134, "symmetry": "Ag", "allowed_in": "Raman", "gruneisen_parameter": 0.7, "slope_cm-1_per_GPa": 0.8, "kinetic_energy_and_motion": "W 42%, In 36%, O 19%"}, {"frequency_cm-1": 134, "symmetry": "Au", "allowed_in": "infrared", "gruneisen_parameter": 0.6, "slope_cm-1_per_GPa": 0.7, "kinetic_energy_and_motion": "O 46%, In 37%, W 17%"}, {"frequency_cm-1": 153, "symmetry": "Bg", "allowed_in": "Raman", "gruneisen_parameter": 0.5, "slope_cm-1_per_GPa": 0.7, "kinetic_energy_and_motion": "In 49%, O 43%"}, {"frequency_cm-1": 165, "symmetry": "Bg", "allowed_in": "Raman", "gruneisen_parameter": 0.1, "slope_cm-1_per_GPa": 0.1, "kinetic_energy_and_motion": "O 42%, In 38%, W 20%"}, {"frequency_cm-1": 168, "symmetry": "Bu", "allowed_in": "infrared", "gruneisen_parameter": -0.1, "slope_cm-1_per_GPa": -0.1, "kinetic_energy_and_motion": "O 61%, In 33%"}, {"frequency_cm-1": 170, "symmetry": "Bg", "allowed_in": "Raman", "gruneisen_parameter": 0.99, "slope_cm-1_per_GPa": 1.5, "kinetic_energy_and_motion": "In 51%, W 40%"}, {"frequency_cm-1": 176, "symmetry": "Bu", "allowed_in": "infrared", "gruneisen_parameter": 0.72, "slope_cm-1_per_GPa": 1.1, "kinetic_energy_and_motion": "W 59%, In 28%"}, {"frequency_cm-1": 180, "symmetry": "Au", "allowed_in": "infrared", "gruneisen_parameter": 0.43, "slope_cm-1_per_GPa": 0.7, "kinetic_energy_and_motion": "W 44%, O 37%, In 19%"}, {"frequency_cm-1": 182, "symmetry": "Ag", "allowed_in": "Raman", "gruneisen_parameter": 1.68, "slope_cm-1_per_GPa": 2.8, "kinetic_energy_and_motion": "W 35%, O 33%, In 31%"}, {"frequency_cm-1": 206, "symmetry": "Ag", "allowed_in": "Raman", "gruneisen_parameter": 0.94, "slope_cm-1_per_GPa": 1.8, "kinetic_energy_and_motion": "O 74%, W 18%"}, {"frequency_cm-1": 223, "symmetry": "Bu", "allowed_in": "infrared", "gruneisen_parameter": 0.13, "slope_cm-1_per_GPa": 0.3, "kinetic_energy_and_motion": "O 77%"}, {"frequency_cm-1": 229, "symmetry": "Au", "allowed_in": "infrared", "gruneisen_parameter": 0.25, "slope_cm-1_per_GPa": 0.5, "kinetic_energy_and_motion": "W 55%, O 40%"}, {"frequency_cm-1": 232, "symmetry": "Ag", "allowed_in": "Raman", "gruneisen_parameter": 0.34, "slope_cm-1_per_GPa": 0.7, "kinetic_energy_and_motion": "O 84%"}, {"frequency_cm-1": 238, "symmetry": "Bg", "allowed_in": "Raman", "gruneisen_parameter": 1.4, "slope_cm-1_per_GPa": 3.0, "kinetic_energy_and_motion": "O 41%, W 38%, In 19%"}, {"frequency_cm-1": 240, "symmetry": "Bu", "allowed_in": "infrared", "gruneisen_parameter": 0.88, "slope_cm-1_per_GPa": 1.9, "kinetic_energy_and_motion": "O 57%, In 35%"}, {"frequency_cm-1": 251, "symmetry": "Bu", "allowed_in": "infrared", "gruneisen_parameter": 0.59, "slope_cm-1_per_GPa": 1.3, "kinetic_energy_and_motion": "O 81%"}, {"frequency_cm-1": 253, "symmetry": "Bg", "allowed_in": "Raman", "gruneisen_parameter": 0.03, "slope_cm-1_per_GPa": 0.1, "kinetic_energy_and_motion": "O 91%"}, {"frequency_cm-1": 257, "symmetry": "Au", "allowed_in": "infrared", "gruneisen_parameter": 0.21, "slope_cm-1_per_GPa": 0.5, "kinetic_energy_and_motion": "O 95%"}, {"frequency_cm-1": 268, "symmetry": "Bu", "allowed_in": "infrared", "gruneisen_parameter": 0.15, "slope_cm-1_per_GPa": 0.3, "kinetic_energy_and_motion": "O 80%, W 18%"}, {"frequency_cm-1": 269, "symmetry": "Ag", "allowed_in": "Raman", "gruneisen_parameter": 0.2, "slope_cm-1_per_GPa": 0.5, "kinetic_energy_and_motion": "O 87%"}, {"frequency_cm-1": 277, "symmetry": "Au", "allowed_in": "infrared", "gruneisen_parameter": 1.07, "slope_cm-1_per_GPa": 2.7, "kinetic_energy_and_motion": "O 98%"}, {"frequency_cm-1": 286, "symmetry": "Bg", "allowed_in": "Raman", "gruneisen_parameter": 0.42, "slope_cm-1_per_GPa": 1.1, "kinetic_energy_and_motion": "O 98%"}, {"frequency_cm-1": 292, "symmetry": "Ag", "allowed_in": "Raman", "gruneisen_parameter": 0.0, "slope_cm-1_per_GPa": 0.0, "kinetic_energy_and_motion": "O 92%"}, {"frequency_cm-1": 321, "symmetry": "Bg", "allowed_in": "Raman", "gruneisen_parameter": 0.82, "slope_cm-1_per_GPa": 2.4, "kinetic_energy_and_motion": "O 80%"}, {"frequency_cm-1": 325, "symmetry": "Bu", "allowed_in": "infrared", "gruneisen_parameter": 0.21, "slope_cm-1_per_GPa": 0.6, "kinetic_energy_and_motion": "O 94%"}, {"frequency_cm-1": 326, "symmetry": "Au", "allowed_in": "infrared", "gruneisen_parameter": 0.13, "slope_cm-1_per_GPa": 0.4, "kinetic_energy_and_motion": "O 82%, W 17%"}, {"frequency_cm-1": 351, "symmetry": "Ag", "allowed_in": "Raman", "gruneisen_parameter": 0.46, "slope_cm-1_per_GPa": 1.5, "kinetic_energy_and_motion": "O 96%"}, {"frequency_cm-1": 367, "symmetry": "Bg", "allowed_in": "Raman", "gruneisen_parameter": 0.67, "slope_cm-1_per_GPa": 2.2, "kinetic_energy_and_motion": "O 90%"}, {"frequency_cm-1": 371, "symmetry": "Au", "allowed_in": "infrared", "gruneisen_parameter": 0.54, "slope_cm-1_per_GPa": 1.8, "kinetic_energy_and_motion": "O 96%"}, {"frequency_cm-1": 395, "symmetry": "Ag", "allowed_in": "Raman", "gruneisen_parameter": 0.5, "slope_cm-1_per_GPa": 1.8, "kinetic_energy_and_motion": "O 99%"}, {"frequency_cm-1": 396, "symmetry": "Bu", "allowed_in": "infrared", "gruneisen_parameter": 0.78, "slope_cm-1_per_GPa": 2.8, "kinetic_energy_and_motion": "O 92%"}, {"frequency_cm-1": 416, "symmetry": "Bg", "allowed_in": "Raman", "gruneisen_parameter": 1.14, "slope_cm-1_per_GPa": 4.3, "kinetic_energy_and_motion": "O 89%"}, {"frequency_cm-1": 434, "symmetry": "Au", "allowed_in": "infrared", "gruneisen_parameter": 1.22, "slope_cm-1_per_GPa": 4.8, "kinetic_energy_and_motion": "O 96%"}, {"frequency_cm-1": 448, "symmetry": "Ag", "allowed_in": "Raman", "gruneisen_parameter": 1.04, "slope_cm-1_per_GPa": 4.2, "kinetic_energy_and_motion": "O 97%"}, {"frequency_cm-1": 461, "symmetry": "Bu", "allowed_in": "infrared", "gruneisen_parameter": 1.12, "slope_cm-1_per_GPa": 4.7, "kinetic_energy_and_motion": "O 96%"}, {"frequency_cm-1": 465, "symmetry": "Bg", "allowed_in": "Raman", "gruneisen_parameter": 1.27, "slope_cm-1_per_GPa": 5.3, "kinetic_energy_and_motion": "O 95%"}, {"frequency_cm-1": 491, "symmetry": "Bg", "allowed_in": "Raman", "gruneisen_parameter": 0.89, "slope_cm-1_per_GPa": 4.0, "kinetic_energy_and_motion": "O 99%; stretches W–O"}, {"frequency_cm-1": 491, "symmetry": "Au", "allowed_in": "infrared", "gruneisen_parameter": 1.08, "slope_cm-1_per_GPa": 4.8, "kinetic_energy_and_motion": "O 97%"}, {"frequency_cm-1": 508, "symmetry": "Au", "allowed_in": "infrared", "gruneisen_parameter": 0.82, "slope_cm-1_per_GPa": 3.8, "kinetic_energy_and_motion": "O 99%; stretches W–O"}, {"frequency_cm-1": 511, "symmetry": "Bu", "allowed_in": "infrared", "gruneisen_parameter": 0.86, "slope_cm-1_per_GPa": 4.0, "kinetic_energy_and_motion": "O 95%; stretches W–O"}, {"frequency_cm-1": 535, "symmetry": "Ag", "allowed_in": "Raman", "gruneisen_parameter": 0.7, "slope_cm-1_per_GPa": 3.4, "kinetic_energy_and_motion": "O 98%; stretches W–O"}, {"frequency_cm-1": 582, "symmetry": "Bu", "allowed_in": "infrared", "gruneisen_parameter": 0.65, "slope_cm-1_per_GPa": 3.4, "kinetic_energy_and_motion": "O 96%; stretches W–O"}, {"frequency_cm-1": 593, "symmetry": "Au", "allowed_in": "infrared", "gruneisen_parameter": 1.1, "slope_cm-1_per_GPa": 5.9, "kinetic_energy_and_motion": "O 96%; stretches W–O"}, {"frequency_cm-1": 608, "symmetry": "Ag", "allowed_in": "Raman", "gruneisen_parameter": 0.75, "slope_cm-1_per_GPa": 4.1, "kinetic_energy_and_motion": "O 94%; stretches W–O"}, {"frequency_cm-1": 637, "symmetry": "Bg", "allowed_in": "Raman", "gruneisen_parameter": 0.96, "slope_cm-1_per_GPa": 5.5, "kinetic_energy_and_motion": "O 97%; stretches W–O"}, {"frequency_cm-1": 674, "symmetry": "Bu", "allowed_in": "infrared", "gruneisen_parameter": 0.59, "slope_cm-1_per_GPa": 3.6, "kinetic_energy_and_motion": "O 92%; stretches W–O"}, {"frequency_cm-1": 685, "symmetry": "Bg", "allowed_in": "Raman", "gruneisen_parameter": 0.81, "slope_cm-1_per_GPa": 5.0, "kinetic_energy_and_motion": "O 98%; stretches W–O"}, {"frequency_cm-1": 701, "symmetry": "Au", "allowed_in": "infrared", "gruneisen_parameter": 0.73, "slope_cm-1_per_GPa": 4.7, "kinetic_energy_and_motion": "O 98%; stretches W–O"}, {"frequency_cm-1": 704, "symmetry": "Ag", "allowed_in": "Raman", "gruneisen_parameter": 0.57, "slope_cm-1_per_GPa": 3.6, "kinetic_energy_and_motion": "O 96%; stretches W–O"}, {"frequency_cm-1": 727, "symmetry": "Bu", "allowed_in": "infrared", "gruneisen_parameter": 0.54, "slope_cm-1_per_GPa": 3.5, "kinetic_energy_and_motion": "O 96%; stretches W–O"}, {"frequency_cm-1": 770, "symmetry": "Au", "allowed_in": "infrared", "gruneisen_parameter": 0.41, "slope_cm-1_per_GPa": 2.9, "kinetic_energy_and_motion": "O 95%; stretches W–O"}, {"frequency_cm-1": 778, "symmetry": "Bg", "allowed_in": "Raman", "gruneisen_parameter": 0.47, "slope_cm-1_per_GPa": 3.3, "kinetic_energy_and_motion": "O 95%; stretches W–O"}, {"frequency_cm-1": 826, "symmetry": "Ag", "allowed_in": "Raman", "gruneisen_parameter": 0.7, "slope_cm-1_per_GPa": 5.2, "kinetic_energy_and_motion": "O 95%; stretches W–O"}, {"frequency_cm-1": 910, "symmetry": "Au", "allowed_in": "infrared", "gruneisen_parameter": 0.26, "slope_cm-1_per_GPa": 2.2, "kinetic_energy_and_motion": "O 96%; stretches W–O"}, {"frequency_cm-1": 914, "symmetry": "Bg", "allowed_in": "Raman", "gruneisen_parameter": 0.28, "slope_cm-1_per_GPa": 2.3, "kinetic_energy_and_motion": "O 96%; stretches W–O"}, {"frequency_cm-1": 928, "symmetry": "Bu", "allowed_in": "infrared", "gruneisen_parameter": 0.22, "slope_cm-1_per_GPa": 1.9, "kinetic_energy_and_motion": "O 93%; stretches W–O"}, {"frequency_cm-1": 947, "symmetry": "Ag", "allowed_in": "Raman", "gruneisen_parameter": 0.16, "slope_cm-1_per_GPa": 1.3, "kinetic_energy_and_motion": "O 92%; stretches W–O"}], "bulk_modulus_GPa": 110, "percent_change_of_axes_for_1_percent_of_volume": {"a": 0.35, "b": 0.45, "c": 0.2}}, "structure": {"cell": {"a": 10.271, "b": 5.84, "c": 5.039, "beta": 90.84}, "sites": [["Ag", "2e", 0, 0.186, 0.25], ["In", "2f", 0.5, 0.1858, 0.25], ["W", "4g", 0.2597, 0.3223, 0.7549], ["O", "4g", 0.1476, 0.1319, 0.6197], ["O", "4g", 0.1714, 0.4051, 0.0622], ["O", "4g", 0.369, 0.3961, 0.4514], ["O", "4g", 0.3847, 0.1234, 0.8963]], "relaxed_in": "r²SCAN", "starting_structure": "a calculated one from the Materials Project"}, "ground_state": {"method": "r²SCAN", "program": "dft", "energy_above_hull_meV_per_atom": 0, "magnetic_order": "none"}, "notes_on_the_results": {"notes": ["A separate calculation of its harmonic spectrum, by frozen waves, found no imaginary mode at its own wavevectors."]}, "run_times": {"this_property": ["r²SCAN relaxation in a fixed cell, 9 runs (24 atoms, 140 k-points): from 16 s (1 step) to 45 s (6 steps) on 16 vCPUs (AMD EPYC), summing to 5.0 min.", "r²SCAN DFPT Γ-point phonons with their ground state, 3 runs (24 atoms, 48 k-points): 40 s to 2.9 min each on 16 vCPUs, summing to 5.2 min.", "Together these used 2.7 vCPU-hours."]}}